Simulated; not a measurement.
{"series": "A film of a polar (Pca2₁) fluorite-type crystal (001), 8 cation planes thick, at the polar bulk's lattice, between Nb(110) electrodes", "what_changes": "the film", "about": "These values are gathered from the members' own records, and the series may have further members that aren't given here. A pair of members is compared in the methods that have both. The methods disagree on it if two put it in opposite orders, each by more than any stated margin, and it's otherwise too close to tell if one is within that margin. Signs are counted likewise. A percentage is null where the mean size is within the margin. Agreement between methods doesn't show that they're right.", "quantities": [{"quantity": "the electron barrier at the top electrode, with the polarisation pointing towards it, with HSE06's band edges, in eV", "methods_and_checks": ["Each is a shorted, periodic stack at 0 K, relaxed in r²SCAN+rVV10 in VASP from one domain, with interfaces that the learned potential PET-MAD proposed. The other methods are single points on that structure. The electrodes are strained onto the film, by amounts and in cells that can differ between members. An alloy is one ordered arrangement. A stack with an electrode of pure Fe, Co or Ni has collinear spin, and any other has no spin, even if it's magnetic. A barrier is the distance from the Fermi level to the film's band edge, extrapolated to its outermost cations along the straight line of the electrostatic potential at its middle's atoms, whose slope is the field. In a polar (001) fluorite that line is fitted with a tail from each face, which falls to 31% a plane, so its field is the one that the middle would have without the faces' distortions. The values with HSE06's edges are r²SCAN+rVV10's, moved by HSE06's shift of the edge in the film's bulk, so for one bulk their changes are r²SCAN+rVV10's own. These ideal interfaces miss our marks against measured ones, which are rough, oxidised and full of defects. Our 52 barriers with HSE06's edges are a mean of 0.6 eV (28%) off, counting three that we couldn't calculate as wholly wrong, and their changes between electrodes 0.47 eV (94%), with 71% of signs right. In GaN the Fermi level always came out too near the valence band, by up to 1.2 eV. In our own tests, HSE06 in the whole stack differed from its edges alone by a mean of 0.15 eV, and by up to 0.7 (25%). An electrode twice as thick moved two stacks' barriers by up to 0.07 eV (3%), and Quantum ESPRESSO matched VASP's PBEsol barriers to a mean of 0.01 eV (under 1%). Faces of nearly the same energy can have very different barriers, and the search can miss a lower one. Between HfO₂, Hf₀.₅Zr₀.₅O₂ and ZrO₂ on one electrode, beyond the usual shift between those films, 30% of the barriers differed by over 0.25 eV (14% of their mean), and the worst by 2.5 eV, which can reverse the change on switching. So such a difference may come from the face that was found, and not from the film or electrode."], "members": [{"member": "HfO₂", "note": "Its cell has 79 Å², with an electrode strained by up to 4%.", "HSE06's edges on r²SCAN+rVV10's line-up": 2.36}, {"member": "Hf₀.₅Zr₀.₅O₂", "note": "Its cell has 79 Å², with an electrode strained by up to 4%. The film is reconstructed at the face that the polarisation points towards, which can move a barrier by several tenths of an eV.", "HSE06's edges on r²SCAN+rVV10's line-up": 1.43}, {"member": "ZrO₂", "note": "Its cell has 80 Å², with an electrode strained by up to 4%. The film is reconstructed at the face that the polarisation points towards, which can move a barrier by several tenths of an eV.", "HSE06's edges on r²SCAN+rVV10's line-up": 1.14}]}, {"quantity": "the electron barrier at the top electrode, with the polarisation pointing towards it, in eV", "methods_and_checks": ["Each is a shorted, periodic stack at 0 K, relaxed in r²SCAN+rVV10 in VASP from one domain, with interfaces that the learned potential PET-MAD proposed. The other methods are single points on that structure. The electrodes are strained onto the film, by amounts and in cells that can differ between members. An alloy is one ordered arrangement. A stack with an electrode of pure Fe, Co or Ni has collinear spin, and any other has no spin, even if it's magnetic. A barrier is the distance from the Fermi level to the film's band edge, extrapolated to its outermost cations along the straight line of the electrostatic potential at its middle's atoms, whose slope is the field. In a polar (001) fluorite that line is fitted with a tail from each face, which falls to 31% a plane, so its field is the one that the middle would have without the faces' distortions. These ideal interfaces miss our marks against measured ones, which are rough, oxidised and full of defects. Our 52 barriers with HSE06's edges are a mean of 0.6 eV (28%) off, counting three that we couldn't calculate as wholly wrong, and their changes between electrodes 0.47 eV (94%), with 71% of signs right. In GaN the Fermi level always came out too near the valence band, by up to 1.2 eV. In our own tests, HSE06 in the whole stack differed from its edges alone by a mean of 0.15 eV, and by up to 0.7 (25%). An electrode twice as thick moved two stacks' barriers by up to 0.07 eV (3%), and Quantum ESPRESSO matched VASP's PBEsol barriers to a mean of 0.01 eV (under 1%). Faces of nearly the same energy can have very different barriers, and the search can miss a lower one. Between HfO₂, Hf₀.₅Zr₀.₅O₂ and ZrO₂ on one electrode, beyond the usual shift between those films, 30% of the barriers differed by over 0.25 eV (14% of their mean), and the worst by 2.5 eV, which can reverse the change on switching. So such a difference may come from the face that was found, and not from the film or electrode."], "members": [{"member": "HfO₂", "note": "Its cell has 79 Å², with an electrode strained by up to 4%.", "r²SCAN+rVV10": 1.94, "PBEsol": 1.65, "LDA": 1.6, "RPBE": 1.79, "TASK": 2.38}, {"member": "Hf₀.₅Zr₀.₅O₂", "note": "Its cell has 79 Å², with an electrode strained by up to 4%. The film is reconstructed at the face that the polarisation points towards, which can move a barrier by several tenths of an eV.", "r²SCAN+rVV10": 1.01, "PBEsol": 0.85, "LDA": 0.81, "RPBE": 0.89, "TASK": 1.23}, {"member": "ZrO₂", "note": "Its cell has 80 Å², with an electrode strained by up to 4%. The film is reconstructed at the face that the polarisation points towards, which can move a barrier by several tenths of an eV.", "r²SCAN+rVV10": 0.73, "PBEsol": 0.62, "LDA": 0.58, "RPBE": 0.65, "TASK": 0.88}], "agreement": {"margin": 0.05, "all methods": {"on_each_member's_sign": {"agree": 3, "disagree": 0}, "on_each_pair's_order": {"agree": 3, "disagree": 0}}, "PBEsol against r²SCAN+rVV10": {"on_each_member's_sign": {"agree": 3, "disagree": 0}, "on_each_pair's_order": {"agree": 3, "disagree": 0}, "mean_difference": -0.187, "mean_absolute_difference_as_percent_of_the_mean_size": 15.2, "mean_absolute_difference_in_changes_between_members_as_percent_of_their_mean_size": 14.9}, "LDA against r²SCAN+rVV10": {"on_each_member's_sign": {"agree": 3, "disagree": 0}, "on_each_pair's_order": {"agree": 3, "disagree": 0}, "mean_absolute_difference_as_percent_of_the_mean_size": 18.8, "mean_absolute_difference_in_changes_between_members_as_percent_of_their_mean_size": 15.7}, "RPBE against r²SCAN+rVV10": {"on_each_member's_sign": {"agree": 3, "disagree": 0}, "on_each_pair's_order": {"agree": 3, "disagree": 0}, "mean_difference": -0.117, "mean_absolute_difference_as_percent_of_the_mean_size": 9.5, "mean_absolute_difference_in_changes_between_members_as_percent_of_their_mean_size": 5.8}, "TASK against r²SCAN+rVV10": {"on_each_member's_sign": {"agree": 3, "disagree": 0}, "on_each_pair's_order": {"agree": 3, "disagree": 0}, "mean_difference": 0.27, "mean_absolute_difference_as_percent_of_the_mean_size": 22.0, "mean_absolute_difference_in_changes_between_members_as_percent_of_their_mean_size": 24.0}}}, {"quantity": "the electron barrier at the top electrode, with the polarisation pointing away from it, with HSE06's band edges, in eV", "methods_and_checks": ["Each is a shorted, periodic stack at 0 K, relaxed in r²SCAN+rVV10 in VASP from one domain, with interfaces that the learned potential PET-MAD proposed. The other methods are single points on that structure. The electrodes are strained onto the film, by amounts and in cells that can differ between members. An alloy is one ordered arrangement. A stack with an electrode of pure Fe, Co or Ni has collinear spin, and any other has no spin, even if it's magnetic. A barrier is the distance from the Fermi level to the film's band edge, extrapolated to its outermost cations along the straight line of the electrostatic potential at its middle's atoms, whose slope is the field. In a polar (001) fluorite that line is fitted with a tail from each face, which falls to 31% a plane, so its field is the one that the middle would have without the faces' distortions. The values with HSE06's edges are r²SCAN+rVV10's, moved by HSE06's shift of the edge in the film's bulk, so for one bulk their changes are r²SCAN+rVV10's own. These ideal interfaces miss our marks against measured ones, which are rough, oxidised and full of defects. Our 52 barriers with HSE06's edges are a mean of 0.6 eV (28%) off, counting three that we couldn't calculate as wholly wrong, and their changes between electrodes 0.47 eV (94%), with 71% of signs right. In GaN the Fermi level always came out too near the valence band, by up to 1.2 eV. In our own tests, HSE06 in the whole stack differed from its edges alone by a mean of 0.15 eV, and by up to 0.7 (25%). An electrode twice as thick moved two stacks' barriers by up to 0.07 eV (3%), and Quantum ESPRESSO matched VASP's PBEsol barriers to a mean of 0.01 eV (under 1%). Faces of nearly the same energy can have very different barriers, and the search can miss a lower one. Between HfO₂, Hf₀.₅Zr₀.₅O₂ and ZrO₂ on one electrode, beyond the usual shift between those films, 30% of the barriers differed by over 0.25 eV (14% of their mean), and the worst by 2.5 eV, which can reverse the change on switching. So such a difference may come from the face that was found, and not from the film or electrode."], "members": [{"member": "HfO₂", "note": "Its cell has 79 Å², with an electrode strained by up to 4%.", "HSE06's edges on r²SCAN+rVV10's line-up": 1.89}, {"member": "Hf₀.₅Zr₀.₅O₂", "note": "Its cell has 79 Å², with an electrode strained by up to 4%. The film is reconstructed at the face that the polarisation points towards, which can move a barrier by several tenths of an eV.", "HSE06's edges on r²SCAN+rVV10's line-up": 1.49}, {"member": "ZrO₂", "note": "Its cell has 80 Å², with an electrode strained by up to 4%. The film is reconstructed at the face that the polarisation points towards, which can move a barrier by several tenths of an eV.", "HSE06's edges on r²SCAN+rVV10's line-up": 1.36}]}, {"quantity": "the electron barrier at the top electrode, with the polarisation pointing away from it, in eV", "methods_and_checks": ["Each is a shorted, periodic stack at 0 K, relaxed in r²SCAN+rVV10 in VASP from one domain, with interfaces that the learned potential PET-MAD proposed. The other methods are single points on that structure. The electrodes are strained onto the film, by amounts and in cells that can differ between members. An alloy is one ordered arrangement. A stack with an electrode of pure Fe, Co or Ni has collinear spin, and any other has no spin, even if it's magnetic. A barrier is the distance from the Fermi level to the film's band edge, extrapolated to its outermost cations along the straight line of the electrostatic potential at its middle's atoms, whose slope is the field. In a polar (001) fluorite that line is fitted with a tail from each face, which falls to 31% a plane, so its field is the one that the middle would have without the faces' distortions. These ideal interfaces miss our marks against measured ones, which are rough, oxidised and full of defects. Our 52 barriers with HSE06's edges are a mean of 0.6 eV (28%) off, counting three that we couldn't calculate as wholly wrong, and their changes between electrodes 0.47 eV (94%), with 71% of signs right. In GaN the Fermi level always came out too near the valence band, by up to 1.2 eV. In our own tests, HSE06 in the whole stack differed from its edges alone by a mean of 0.15 eV, and by up to 0.7 (25%). An electrode twice as thick moved two stacks' barriers by up to 0.07 eV (3%), and Quantum ESPRESSO matched VASP's PBEsol barriers to a mean of 0.01 eV (under 1%). Faces of nearly the same energy can have very different barriers, and the search can miss a lower one. Between HfO₂, Hf₀.₅Zr₀.₅O₂ and ZrO₂ on one electrode, beyond the usual shift between those films, 30% of the barriers differed by over 0.25 eV (14% of their mean), and the worst by 2.5 eV, which can reverse the change on switching. So such a difference may come from the face that was found, and not from the film or electrode."], "members": [{"member": "HfO₂", "note": "Its cell has 79 Å², with an electrode strained by up to 4%.", "r²SCAN+rVV10": 1.47, "PBEsol": 1.2, "LDA": 1.13, "RPBE": 1.32, "TASK": 1.89}, {"member": "Hf₀.₅Zr₀.₅O₂", "note": "Its cell has 79 Å², with an electrode strained by up to 4%. The film is reconstructed at the face that the polarisation points towards, which can move a barrier by several tenths of an eV.", "r²SCAN+rVV10": 1.07, "PBEsol": 0.87, "LDA": 0.82, "RPBE": 0.92, "TASK": 1.33}, {"member": "ZrO₂", "note": "Its cell has 80 Å², with an electrode strained by up to 4%. The film is reconstructed at the face that the polarisation points towards, which can move a barrier by several tenths of an eV.", "r²SCAN+rVV10": 0.95, "PBEsol": 0.78, "LDA": 0.74, "RPBE": 0.82, "TASK": 1.17}], "agreement": {"margin": 0.05, "all methods": {"on_each_member's_sign": {"agree": 3, "disagree": 0}, "on_each_pair's_order": {"agree": 3, "disagree": 0}}, "PBEsol against r²SCAN+rVV10": {"on_each_member's_sign": {"agree": 3, "disagree": 0}, "on_each_pair's_order": {"agree": 3, "disagree": 0}, "mean_difference": -0.213, "mean_absolute_difference_as_percent_of_the_mean_size": 18.3, "mean_absolute_difference_in_changes_between_members_as_percent_of_their_mean_size": 19.2}, "LDA against r²SCAN+rVV10": {"on_each_member's_sign": {"agree": 3, "disagree": 0}, "on_each_pair's_order": {"agree": 3, "disagree": 0}, "mean_difference": -0.267, "mean_absolute_difference_as_percent_of_the_mean_size": 22.9, "mean_absolute_difference_in_changes_between_members_as_percent_of_their_mean_size": 25.0}, "RPBE against r²SCAN+rVV10": {"on_each_member's_sign": {"agree": 3, "disagree": 0}, "on_each_pair's_order": {"agree": 3, "disagree": 0}, "mean_difference": -0.143, "mean_absolute_difference_as_percent_of_the_mean_size": 12.3, "mean_absolute_difference_in_changes_between_members_as_percent_of_their_mean_size": 3.8}, "TASK against r²SCAN+rVV10": {"on_each_member's_sign": {"agree": 3, "disagree": 0}, "on_each_pair's_order": {"agree": 3, "disagree": 0}, "mean_difference": 0.3, "mean_absolute_difference_as_percent_of_the_mean_size": 25.8, "mean_absolute_difference_in_changes_between_members_as_percent_of_their_mean_size": 38.5}}}, {"quantity": "the upward polarisation in the film's middle, as a share of the bulk's at the same strain, after relaxing from the upward state", "methods_and_checks": ["Each is a shorted, periodic stack at 0 K, relaxed in r²SCAN+rVV10 in VASP from one domain, with interfaces that the learned potential PET-MAD proposed. The other methods are single points on that structure. The electrodes are strained onto the film, by amounts and in cells that can differ between members. An alloy is one ordered arrangement. A stack with an electrode of pure Fe, Co or Ni has collinear spin, and any other has no spin, even if it's magnetic. The barriers' changes on switching also miss our mark. Eight are a mean of 0.7 eV (130%) from measured ones, which is worse than guessing no change. SrRuO₃'s screening length on BaTiO₃ is 2.1 and 3.4 times two measured ones. An electrode twice as thick moved two stacks' changes by 0.05 eV (14 and 10%). Faces of nearly the same energy can have very different barriers, and the search can miss a lower one. Between HfO₂, Hf₀.₅Zr₀.₅O₂ and ZrO₂ on one electrode, beyond the usual shift between those films, 30% of the barriers differed by over 0.25 eV (14% of their mean), and the worst by 2.5 eV, which can reverse the change on switching. So such a difference may come from the face that was found, and not from the film or electrode."], "members": [{"member": "HfO₂", "note": "Its cell has 79 Å², with an electrode strained by up to 4%.", "r²SCAN+rVV10": 1.06}, {"member": "Hf₀.₅Zr₀.₅O₂", "note": "Its cell has 79 Å², with an electrode strained by up to 4%. The film is reconstructed at the face that the polarisation points towards, which can move a barrier by several tenths of an eV.", "r²SCAN+rVV10": 0.98}, {"member": "ZrO₂", "note": "Its cell has 80 Å², with an electrode strained by up to 4%. The film is reconstructed at the face that the polarisation points towards, which can move a barrier by several tenths of an eV."}]}, {"quantity": "the top electrode's electron barrier with the polarisation pointing away from it, less that with it pointing towards it, in eV", "methods_and_checks": ["Each is a shorted, periodic stack at 0 K, relaxed in r²SCAN+rVV10 in VASP from one domain, with interfaces that the learned potential PET-MAD proposed. The other methods are single points on that structure. The electrodes are strained onto the film, by amounts and in cells that can differ between members. An alloy is one ordered arrangement. A stack with an electrode of pure Fe, Co or Ni has collinear spin, and any other has no spin, even if it's magnetic. A barrier is the distance from the Fermi level to the film's band edge, extrapolated to its outermost cations along the straight line of the electrostatic potential at its middle's atoms, whose slope is the field. In a polar (001) fluorite that line is fitted with a tail from each face, which falls to 31% a plane, so its field is the one that the middle would have without the faces' distortions. A cubic electrode on a perovskite starts from one registry in both polarities, and otherwise each polarity has its own lowest interfaces. A change in their bonding can outweigh the imperfect screening, and reverse the sign. The barriers' changes on switching also miss our mark. Eight are a mean of 0.7 eV (130%) from measured ones, which is worse than guessing no change. SrRuO₃'s screening length on BaTiO₃ is 2.1 and 3.4 times two measured ones. An electrode twice as thick moved two stacks' changes by 0.05 eV (14 and 10%). Faces of nearly the same energy can have very different barriers, and the search can miss a lower one. Between HfO₂, Hf₀.₅Zr₀.₅O₂ and ZrO₂ on one electrode, beyond the usual shift between those films, 30% of the barriers differed by over 0.25 eV (14% of their mean), and the worst by 2.5 eV, which can reverse the change on switching. So such a difference may come from the face that was found, and not from the film or electrode."], "members": [{"member": "HfO₂", "note": "Its cell has 79 Å², with an electrode strained by up to 4%.", "r²SCAN+rVV10": -0.47, "PBEsol": -0.45, "LDA": -0.47, "RPBE": -0.47, "TASK": -0.49}, {"member": "Hf₀.₅Zr₀.₅O₂", "note": "Its cell has 79 Å², with an electrode strained by up to 4%. The film is reconstructed at the face that the polarisation points towards, which can move a barrier by several tenths of an eV.", "r²SCAN+rVV10": 0.06, "LDA": 0.01, "TASK": 0.1}, {"member": "ZrO₂", "note": "Its cell has 80 Å², with an electrode strained by up to 4%. The film is reconstructed at the face that the polarisation points towards, which can move a barrier by several tenths of an eV."}]}, {"quantity": "the top electrode's effective screening length, in Å", "methods_and_checks": ["Each is a shorted, periodic stack at 0 K, relaxed in r²SCAN+rVV10 in VASP from one domain, with interfaces that the learned potential PET-MAD proposed. The other methods are single points on that structure. The electrodes are strained onto the film, by amounts and in cells that can differ between members. An alloy is one ordered arrangement. A stack with an electrode of pure Fe, Co or Ni has collinear spin, and any other has no spin, even if it's magnetic. A barrier is the distance from the Fermi level to the film's band edge, extrapolated to its outermost cations along the straight line of the electrostatic potential at its middle's atoms, whose slope is the field. In a polar (001) fluorite that line is fitted with a tail from each face, which falls to 31% a plane, so its field is the one that the middle would have without the faces' distortions. The effective screening length is ε₀ times the barrier's change on switching, over the displacement field's. A cubic electrode on a perovskite starts from one registry in both polarities, and otherwise each polarity has its own lowest interfaces. A change in their bonding can outweigh the imperfect screening, and reverse the sign. The barriers' changes on switching also miss our mark. Eight are a mean of 0.7 eV (130%) from measured ones, which is worse than guessing no change. SrRuO₃'s screening length on BaTiO₃ is 2.1 and 3.4 times two measured ones. An electrode twice as thick moved two stacks' changes by 0.05 eV (14 and 10%). Faces of nearly the same energy can have very different barriers, and the search can miss a lower one. Between HfO₂, Hf₀.₅Zr₀.₅O₂ and ZrO₂ on one electrode, beyond the usual shift between those films, 30% of the barriers differed by over 0.25 eV (14% of their mean), and the worst by 2.5 eV, which can reverse the change on switching. So such a difference may come from the face that was found, and not from the film or electrode."], "members": [{"member": "HfO₂", "note": "Its cell has 79 Å², with an electrode strained by up to 4%.", "r²SCAN+rVV10": -0.035}, {"member": "Hf₀.₅Zr₀.₅O₂", "note": "Its cell has 79 Å², with an electrode strained by up to 4%. The film is reconstructed at the face that the polarisation points towards, which can move a barrier by several tenths of an eV.", "r²SCAN+rVV10": 0.005}, {"member": "ZrO₂", "note": "Its cell has 80 Å², with an electrode strained by up to 4%. The film is reconstructed at the face that the polarisation points towards, which can move a barrier by several tenths of an eV."}]}, {"quantity": "the field along the polarisation, in MV/cm", "methods_and_checks": ["Each is a shorted, periodic stack at 0 K, relaxed in r²SCAN+rVV10 in VASP from one domain, with interfaces that the learned potential PET-MAD proposed. The other methods are single points on that structure. The electrodes are strained onto the film, by amounts and in cells that can differ between members. An alloy is one ordered arrangement. A stack with an electrode of pure Fe, Co or Ni has collinear spin, and any other has no spin, even if it's magnetic. A barrier is the distance from the Fermi level to the film's band edge, extrapolated to its outermost cations along the straight line of the electrostatic potential at its middle's atoms, whose slope is the field. In a polar (001) fluorite that line is fitted with a tail from each face, which falls to 31% a plane, so its field is the one that the middle would have without the faces' distortions. A cubic electrode on a perovskite starts from one registry in both polarities, and otherwise each polarity has its own lowest interfaces. A change in their bonding can outweigh the imperfect screening, and reverse the sign. The barriers' changes on switching also miss our mark. Eight are a mean of 0.7 eV (130%) from measured ones, which is worse than guessing no change. SrRuO₃'s screening length on BaTiO₃ is 2.1 and 3.4 times two measured ones. An electrode twice as thick moved two stacks' changes by 0.05 eV (14 and 10%). Faces of nearly the same energy can have very different barriers, and the search can miss a lower one. Between HfO₂, Hf₀.₅Zr₀.₅O₂ and ZrO₂ on one electrode, beyond the usual shift between those films, 30% of the barriers differed by over 0.25 eV (14% of their mean), and the worst by 2.5 eV, which can reverse the change on switching. So such a difference may come from the face that was found, and not from the film or electrode."], "members": [{"member": "HfO₂", "note": "Its cell has 79 Å², with an electrode strained by up to 4%.", "r²SCAN+rVV10": 2.69, "PBEsol": 2.6, "LDA": 2.72, "RPBE": 2.7, "TASK": 2.81}, {"member": "Hf₀.₅Zr₀.₅O₂", "note": "Its cell has 79 Å², with an electrode strained by up to 4%. The film is reconstructed at the face that the polarisation points towards, which can move a barrier by several tenths of an eV.", "r²SCAN+rVV10": -0.34, "PBEsol": -0.11, "LDA": -0.08, "RPBE": -0.14, "TASK": -0.55}, {"member": "ZrO₂", "note": "Its cell has 80 Å², with an electrode strained by up to 4%. The film is reconstructed at the face that the polarisation points towards, which can move a barrier by several tenths of an eV."}]}]}